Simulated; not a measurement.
{"film": "amorphous In–Sn oxide (In:Sn = 5:1)", "defect": "one H in an oxygen vacancy", "series": "Single H atoms in oxygen vacancies in amorphous In–Sn oxide (In:Sn = 5:1), from site to site", "method": "Plane-wave PAW DFT in our DFT code, at the one k-point (¼, ¼, ¼) and at the film's own fixed lattice. r²SCAN found the structures, with the middle of a smooth cutoff at 330 eV in the searches and then at 540 eV. HSE06, DD-PBE0 and HISS are single points at those structures, at 510 eV. DD-PBE0 has 1/ε∞ = 0.242 of exact exchange, by the film's calculated ε∞, and HISS is a double range-separated hybrid. An even number of electrons was relaxed without spin, and then tested for a lower magnetic state in r²SCAN, but in the hybrids only at saddles with a narrow gap. \"HSE06, relaxed\" is no single point, but has each structure converged again in HSE06. At each charge DFT relaxed starting structures about the site, and for a full shell that stayed there a learned potential proposed more. The lowest form at the site was taken, which needn't be the lowest in the cell. Where hops were searched, it then settled, step by step, into any lower minimum that it reaches with its electrons kept, either over less than 0.2 eV or, if that minimum is no hop away, by a way no higher than its lowest hop. Values are for the settled form unless they say otherwise. Only forms with the H on metal were searched, and a hydroxyl beside trapped electrons may lie lower, as one did by 1.1 eV in r²SCAN in a cell of amorphous SnO₂. Further electrons count as the defect's if a metal within 4.2 Å of the H has a good share of them, so their trap may be a new bond beside it. Some starts at −1 moved metals, an O or the H by 1 to 3 Å to make room for one, and how fast such a form arises is unknown. The learned potential followed up only the first round of those starts, and only where that gave a new or lower form. A formation energy has the Fermi level at the conduction edge, counts O from ½O₂ and H from ½H₂ at rest, and has Kumagai and Oba's correction for a charge's images. A level (q/q′) is the Fermi level at which those charges tie. Levels are counted from the same method's conduction edge in the perfect cell, with its atoms at rest, so a negative one is in the gap and a positive one in the band. That edge is at Γ, from a 2×2×2 mesh. Electrons that spread over more than a quarter of the atoms are the band's, and give no value. Atoms' shares and charges, lengths and harmonic wavenumbers are r²SCAN's. A free energy adds the ideal gas and three modes for each atom that comes or goes, and no other change in the film's vibrations or edges. To see whether the glass itself had relaxed, each full shell's form was undone, with any missing O put back in the best of up to 25 holes. A form one hop away wasn't, and may include such a gain. It's the end of one of the lowest few hops, and others may end lower. A metal counts as bonded to O and to H within 2.65 and 2.45 Å for In and 2.6 and 2.35 Å for Sn. A bond to O is broken or made if it passes that by 0.15 Å on both sides. Coordinates are in Å from the O, the vacant site, the H or the middle of two H.", "film's_making": "The film is modelled by 6 cubic and periodic cells of 155 atoms, with no surface and no hydrogen of their own. They're fully oxidised (In at +3, Sn at +4), so no cation dopes them, and they have no carriers. A learned potential cooled each from a melt, at 30 K/ps from 1,900 to 700 K, at no pressure. Its cations began mixed at random, and cells so small can't show whether they would separate. 3 more of this film's cells were dropped for beginning to crystallise. r²SCAN relaxed the cells to zero pressure, though a cube keeps a shear stress, mostly of 1 to 2 GPa, and aged them: it put a vacancy (neutral, and +2) or a proton at each O, or a hydride beside each metal atom, relaxed, undid that and relaxed again, and kept forms that were over 0.04 eV lower with no O–O or metal–metal bond. A wider search can still find lower ones. A sputtered or ALD film isn't made so, and its structure may differ.", "known_errors": "A random sample of defects was repeated, across some tens of amorphous oxides of In or Sn with various other cations. At the same structures, 34 r²SCAN levels differed in VASP by 0.03 eV, and 70 formation energies by 0.05 (root mean squares; 2 and 4% of the gap). From each method's conduction edge, 136 levels lay on average 0.53 eV higher in r²SCAN than in the RPA with G₀W₀'s edge, and 0.38 higher in HSE06 (20 and 14% of G₀W₀'s gap). DD-PBE0's and HISS's differed from the RPA's by 2 and 4% of it (root mean squares), though their gaps are 19 and 23% wider. None of those was a one-electron level, or that of a hydroxyl's own search. The following tests are of the same methods in amorphous In–Ga–Zn oxides, and not in this film. At 34 sites r²SCAN's search was repeated with twice the effort and another seed. Of their 60 forms, 49 kept their energy within 0.05 eV. Seven came out lower, by up to 0.4 eV (about 30% of r²SCAN's gap), and four higher, by up to 0.75. Forms in five compositions were relaxed again in cells eight times as large, in r²SCAN at the lower cutoff and with no new search. Some bare vacancies then gave their electrons to the band, and fell by 0.4 to 1.5 eV (30% of r²SCAN's gap or more), so the small cell can hold forms that a film wouldn't. They were all three neutral ones whose filled level lay within 0.3 eV of the conduction edge, three of 13 from there to 0.7, and seven of nine at +1 within 0.6, but none of 13 deeper forms. With electrons kept at the defect, 39 levels moved by 0.05 eV (root mean square; 4% of that gap), and 81 formation energies by 0.06, but 20 others, in which more than five atoms move over 0.5 Å, by 0.18 (15%). Those tests were made before starts that rearrange the film were added at −1. With about twice the starts, that form's energy then stayed within 0.05 eV at 11 of 16 sites, fell at two, by up to 0.7 eV (about half of r²SCAN's gap), and rose at three, by up to 0.5. In cells eight times as large, 20 forms with two electrons trapped beside one H were relaxed again too. Five of the nine whose filled level lay over r²SCAN's conduction edge or within 0.3 eV of it gave them to the band, but none of 11 deeper ones. With their electrons kept, their levels moved by 0.05 eV (root mean square; 3% of r²SCAN's gap).", "lab_check": "Nothing that this method gives for defects in this film has been checked against measurements. Against six measured amorphous oxides with Sn or Mg, HSE06's gaps were on average 31% too narrow, and HISS's and DD-PBE0's 12 and 15% off (root mean squares). What follows is of the same method in oxides of In, Ga and Zn alone. We found no measured thermodynamic level or formation energy of this defect in an amorphous film, so those and their trends with composition are unchecked. In crystalline ZnO, r²SCAN makes H on an O site a shallow donor, as is observed. Five of hydrogen's harmonic wavenumbers in crystalline ZnO and In₂O₃ were 5.3% from measured ones in r²SCAN (root mean square, with the stretches' anharmonicity taken out), which just misses our bar of 5%. This defect's two were 8% low and 5% high. HSE06's gap of amorphous InGaZnO₄ is 21% under measured ones, and DD-PBE0's and HISS's are 8 to 9% over.", "cell": {"atoms": "In50 Sn10 O95", "side_Å": 12.69, "film's_density_g/cm³": 6.92}, "site": "cell 3, site 132 (In4), an O that was chosen at random, apart from its cell's others", "that_O_in_the_perfect_film": {"its_metals_(and_how_many_O_each_has)": "In at 2.19 Å (5 O), In at 2.22 Å (6 O), In at 2.25 Å (5 O), In at 2.37 Å (6 O)", "Bader_charge_e": -1.28, "electron's_potential_energy_over_the_mean_at_O_eV": -0.07, "atoms_within_3.5_Å_xyz": "O 0.00 0.00 0.00; In 1.55 0.87 -1.28; In 0.29 0.05 2.20; In -2.23 -0.15 -0.26; In 0.30 -2.35 -0.02; O -0.08 -1.96 1.97; O 1.09 -1.82 -1.85; O -2.10 0.06 1.90; O -1.89 0.01 -2.29; O -0.17 2.17 2.15; O 1.36 2.81 -0.34; O 3.41 0.45 -0.37; In -0.47 3.44 0.28"}, "cell's_gap_eV": {"r²SCAN": 0.88, "HSE06": 1.86, "DD-PBE0": 2.47, "HISS": 2.81, "HSE06, relaxed": 1.95}, "calculated_static_permittivity_in_the_correction": 17.0, "charges": [{"charge": "+1", "starting_structures": "28", "hydrogen_is": "H on metal", "hydrogen": [{"nearest_O_Å": 2.604, "its_metals": "In at 1.84 Å (4 O), In at 2.27 Å (5 O)", "Bader_charge_e": -0.44}], "from_the_chosen_site_Å": 0.59, "film's_change": {"furthest_move": "In by 0.89 Å", "move_over_0.5_Å": "1 In", "bonds_made": "2 In–O"}, "atoms_within_3.5_Å_xyz": "H 0.00 0.00 0.00; In -1.83 0.09 -0.18; In 0.75 -2.15 0.01; O 0.44 -1.63 1.98; O -1.58 0.40 2.05; In 0.71 0.31 2.53; O 1.54 -1.44 -1.73; O -1.53 0.41 -2.23; O -1.10 -3.01 -0.43; O 0.37 2.43 2.19", "H's_wavenumbers_cm⁻¹": [1318, 787, 563], "formation_energy_eV": {"r²SCAN": 2.71, "HSE06": 2.61, "DD-PBE0": 2.89, "HISS": 3.2, "HSE06, relaxed": 2.64}, "of_which_the_images'_correction_in_r²SCAN_eV": 0.07, "to_add_for_a_free_energy_eV": {"for its O, against 0.2 bar of O₂": {"100 °C": -0.37}, "for its H, against 0.05 bar of H₂": {"100 °C": 0.28, "250 °C": 0.4}, "note": "Those two gases can't be in equilibrium together. In H₂, water sets a far lower potential for O, which wasn't calculated."}}, {"charge": "0", "starting_structures": "5, of which 4 gave electrons to the conduction band", "hydrogen_is": "H on metal", "hydrogen": [{"nearest_O_Å": 2.33, "its_metals": "In at 1.78 Å (4 O), In at 2.29 Å (5 O)", "Bader_charge_e": -0.39}], "trapped_electrons": {"of_the_highest_filled_level": "Sn with 5 O has 27% (and gains 0.56 e)"}, "from_the_chosen_site_Å": 1.07, "film's_change": {"furthest_move": "O by 3.05 Å", "move_over_0.5_Å": "1 O", "bonds_broken": "2 In–O and 1 Sn–O", "bonds_made": "4 In–O"}, "trapped_electrons'_Kohn–Sham_level_eV": {"r²SCAN": -0.17, "HSE06": -0.68, "DD-PBE0": -1.28, "HISS": -1.3}, "formation_energy_eV": {"r²SCAN": 5.82, "HSE06": 5.69, "DD-PBE0": 5.69, "HISS": 6.12}}, {"charge": "−1", "starting_structures": "108, of which 84 gave electrons to the conduction band and 5 trapped their charge elsewhere in the film", "hydrogen_is": "H on metal", "hydrogen": [{"nearest_O_Å": 2.479, "its_metals": "In at 1.76 Å (4 O), In at 2.11 Å (5 O)", "Bader_charge_e": -0.42}], "trapped_electrons": {"of_the_highest_filled_level": "In with 4 O has 17% (and gains 0.54 e), In with 4 O has 17% (and gains 0.62 e)", "closest_of_those_metals": "In–In at 2.97 Å, against 3.62 in the perfect film"}, "from_the_chosen_site_Å": 0.96, "film's_change": {"furthest_move": "O by 1.87 Å", "move_over_0.5_Å": "2 O, 1 In and 1 Sn", "bonds_broken": "3 In–O", "bonds_made": "1 In–O and 2 Sn–O"}, "atoms_within_3.5_Å_xyz": "H 0.00 0.00 0.00; In -1.70 0.40 -0.22; In 0.89 -1.91 0.01; O 0.67 -1.31 2.00; O 1.70 -0.84 -1.62; O -1.36 0.85 2.04; O -1.27 0.70 -2.29; In 0.94 0.61 2.60; O -0.99 -2.73 -0.29; In 2.21 1.46 -1.40; O -3.16 -1.00 -1.06", "H's_wavenumbers_cm⁻¹": [1628, 782, 660], "trapped_electrons'_Kohn–Sham_level_eV": {"r²SCAN": -0.41, "HSE06": -0.98, "DD-PBE0": -1.58, "HISS": -1.56, "HSE06, relaxed": -1.04}, "formation_energy_eV": {"r²SCAN": 4.62, "HSE06": 4.35, "DD-PBE0": 4.06, "HISS": 4.4, "HSE06, relaxed": 4.27}, "of_which_the_images'_correction_in_r²SCAN_eV": 0.07, "to_add_for_a_free_energy_eV": {"for its O, against 0.2 bar of O₂": {"100 °C": -0.37}, "for its H, against 0.05 bar of H₂": {"100 °C": 0.31}, "note": "Those two gases can't be in equilibrium together. In H₂, water sets a far lower potential for O, which wasn't calculated."}}], "level_(+1/−1)_from_the_conduction_edge_eV": {"r²SCAN": 0.95, "HSE06": 0.87, "DD-PBE0": 0.58, "HISS": 0.6, "HSE06, relaxed": 0.81}, "stable_charge_at_the_conduction_edge,_before_any_hop": {"r²SCAN": "+1", "HSE06": "+1", "DD-PBE0": "+1", "HISS": "+1", "HSE06, relaxed": "+1"}, "those_methods_agree_on_it": true, "formation_energy_of_this_site's_vacancy_with_no_H,_before_any_settling_elsewhere,_by_charge_eV": {"+2": {"r²SCAN": 2.14, "HSE06": 2.32, "DD-PBE0": 2.87, "HISS": 3.56, "HSE06, relaxed": 2.33}, "0": {"r²SCAN": 3.67, "HSE06": 3.55, "DD-PBE0": 3.56, "HISS": 4.14, "HSE06, relaxed": 3.52}}, "energy_of_filling_it_from_H₂,_for_each_H,_with_electrons_at_the_conduction_edge_eV": {"from charge 0 to +1": {"r²SCAN": -0.96, "HSE06": -0.94, "DD-PBE0": -0.67, "HISS": -0.94, "HSE06, relaxed": -0.88}, "from charge +2 to +1": {"r²SCAN": 0.57, "HSE06": 0.28, "DD-PBE0": 0.02, "HISS": -0.37, "HSE06, relaxed": 0.31}}, "notes": ["At charge 0, in relaxed HSE06, the electrons lie in the conduction band, so there is no value.", "At charge 0, in r²SCAN, the highest filled level lies over the conduction edge or within 0.6 eV of it, so in a larger cell the band may take its electrons.", "At charge 0, the program warns of gap_may_close in relaxed HSE06.", "At charge 0, relaxing in HSE06 led to another structure, with a move of 2.5 Å, so that has no value.", "At charge 0, the form given is a separate and much higher structure, and not the lowest charge's form with one electron fewer, so no level is taken from it.", "At charge −1, a start whose charge was trapped further off, and so doesn't count as this defect's, lay 0.1 eV lower in the search.", "At charge −1, the film doesn't go back once the defect is undone, but in r²SCAN stays 0.39 eV over where it began."], "note_on_the_runs": "A run of rough relaxations has up to four, with the time of all and the steps of the longest.", "run_times": ["rough r²SCAN relaxations of a search, in our DFT code, 59 runs (155 atoms): 64 to 1,476 s each on 4 vCPUs (AMD EPYC, AMD EPYC 9755, Intel Xeon).", "relaxations with a learned potential, and not DFT, 2 runs (155 atoms): 6 to 8 s each on one shared H100.", "r²SCAN relaxation and single point, in our DFT code, 6 runs (155 atoms): 190 to 823 s each on 8 vCPUs (AMD EPYC, AMD EPYC 9755, Intel Xeon).", "single points in HSE06, DD-PBE0, HISS, with the search for lower states, in our DFT code, 5 runs (155 atoms): 35 to 156 s each on one H100.", "HSE06 relaxation and single point, in our DFT code, 5 runs (155 atoms): 20 to 51 s each on one H100.", "r²SCAN force constants by finite differences, in our DFT code, 3 runs (155 atoms): 272 to 428 s each on 8 vCPUs (AMD EPYC 9755).", "the molecule O₂ in each method, in our DFT code (2 atoms): 290 s on 8 vCPUs (AMD EPYC).", "the molecule H₂ in each method, in our DFT code (2 atoms): 97 s on 8 vCPUs (AMD EPYC).", "single points in r²SCAN, HSE06, DD-PBE0, HISS, with the search for lower states, in our DFT code (155 atoms): 120 s on one H100.", "single points in HSE06, with the search for lower states, in our DFT code (155 atoms): 1,050 s on 32 vCPUs (AMD EPYC 9755)."]}